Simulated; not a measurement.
{"formula": "PbRhTeO6", "space_group": "P-31c", "property": "a calculation that gave no result", "of": {"calculation": "magnetocrystalline anisotropy", "settings": {"functional": "r2SCAN", "self-consistent": false}}, "method": {"name": "magnetocrystalline anisotropy, for the crystal as relaxed in r²SCAN", "program": "dft"}, "notes": ["The remaining notes are on the crystal's structure and ground state.", "The magnetic orders were compared without spin–orbit coupling, which is strong on Rh, and can change which is lowest.", "r²SCAN can choose the wrong magnetic order, or give one to a crystal that really has none."], "caution": "The crystal's structure or ground state is in some doubt; see the notes after the results.", "structure": {"cell": {"a": 5.226, "c": 10.734}, "sites": [["Pb", "2b", 0, 0, 0], ["Rh", "2c", "1/3", "2/3", 0.25], ["Te", "2d", "2/3", "1/3", 0.25], ["O", "12i", 0.0064, 0.3792, 0.6485]], "relaxed_in": "r²SCAN", "starting_structure": "a calculated one from the Alexandria database"}, "ground_state": {"method": "r²SCAN", "program": "dft", "energy_above_hull_meV_per_atom": 19, "magnetic_order": "antiferromagnetic"}, "notes_on_the_results": {"notes": ["The anisotropy is not settled, since second variation couldn't be solved, and self-consistent runs alone aren't made for an order of so low a symmetry. The finest k-mesh has 48 points, with a smearing of 0.05 eV.", "The remaining notes are on the crystal's structure and ground state.", "In its magnetic order, a distortion strains the crystal by up to 1.4% and shifts atoms by up to 0.05 Å, which is averaged out in the structure that is given.", "The ground state's band edges weren't searched for again with spin–orbit coupling, so its gap with that may be too wide.", "Without a U, the gap in r²SCAN of a compound with moments on an open d shell can be several times too narrow."]}, "run_times": {"this_calculation": ["r²SCAN single point with force-theorem magnetic anisotropy, stopped by an error (36 atoms, 48 k-points, spin-polarised): 3.5 min on 16 vCPUs (Intel Xeon).", "r²SCAN single point (36 atoms, 48 k-points, spin-polarised): 52 s on 16 vCPUs (Intel Xeon).", "pymatgen, Ewald sums of magnetic dipoles: 1 s on 4 vCPUs (AMD EPYC).", "Together these used 69 vCPU-minutes."]}}